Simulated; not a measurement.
{"formula": "V3Ge", "space_group": "Pm-3n", "property": "relaxed structure and ground state", "method": {"name": "vdW-DF-cx", "program": "VASP 6.6.1", "in_general": "The crystal is relaxed with density functional theory in VASP, a plane-wave PAW code, using vdW-DF-cx, a nonlocal van der Waals functional, with spin. DFT starts from a learned potential's guess (PET-MAD or PET-OMat) where that lies near the starting structure, and from the starting structure too where the guess goes far. A few collinear magnetic orders are tried wherever a moment survives, and the relaxation keeps the starting symmetry unless such an order lowers it. All this is at 0 K, for perfectly ordered crystals, without zero-point energy, spin–orbit coupling or a Hubbard U. VASP gives the energies, forces and stresses, and our own optimiser moves the atoms and the cell, with the stress corrected for the finite cutoff."}, "structure": {"cell": {"a": 4.71}, "sites": [["V", "6c", 0.25, 0, 0.5], ["Ge", "2a", 0, 0, 0]], "relaxed_in": "vdW-DF-cx", "starting_structure": "a measured one from the Crystallography Open Database", "before_relaxation": {"space_group": "Pm-3n", "cell": {"a": 4.775}, "sites": [["V", "6c", 0.25, 0, 0.5], ["Ge", "2a", 0, 0, 0]]}}, "values": {"volume_Å3_per_atom": 13.06, "density_g_per_cm3": 7.17, "formation_energy_eV_per_atom": -0.379, "band_gap_eV": 0.0, "magnetic_order": "none"}, "measured": ["Measured at an unlisted temperature: a = 4.775 Å (Soviet Physics - Solid State (New York) 20, 2090, 1978; COD 1538974). The relaxed volume is 4.0% smaller."], "notes_on_the_results": {"notes": ["Relaxed V₃Ge: space group Pm-3n, 8 atoms in the primitive cell, 13.06 Å³ per atom, 7.17 g/cm³", "Neighbours: V has 10 V (2 at 2.35 and 8 at 2.88 Å) and 4 Ge at 2.63 Å. Ge has 12 V at 2.63 Å [icosahedron].", "Formation energy: −0.379 eV per atom, from bcc V (space group Im-3m) and Ge (space group Fd-3m).", "Magnetism: no moments. No lower state came from starting with parallel or opposed spins. The first, coarse run had moments, which died in the relaxation.", "Band gap (vdW-DF-cx): none, so it is a metal. The density of states at the Fermi level, averaged over about 0.1 eV, is 1.86 per eV per atom."]}, "run_times": {"this_calculation": ["VASP, vdW-DF-cx single point, 8 runs (8 atoms): from 24 s (54 k-points, spin-polarised, light settings) to 1.8 min (256 k-points, spin-polarised, light settings) on 16 vCPUs, summing to 8.7 min.", "VASP, vdW-DF-cx single point, 3 runs (16 atoms, 128 k-points, spin-polarised, light settings): 2.0 to 6.3 min each on 32 vCPUs (AMD EPYC), summing to 12 min.", "The learned potential PET-OMat, finite-difference Hessian to precondition DFT's relaxation, 2 runs (8 atoms): 7 to 11 s each on 4 vCPUs (AMD EPYC).", "VASP, vdW-DF-cx relaxation, 2 runs (8 atoms, 256 k-points, spin-polarised, 3 steps): 3.5 to 3.6 min each on 16 vCPUs (AMD EPYC).", "VASP, vdW-DF-cx single point with band energies (8 atoms, 500 k-points, bands at 72 k-points): 89 s on 16 vCPUs (AMD EPYC).", "Together these used 11 vCPU-hours."]}}